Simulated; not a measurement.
{"formula": "Ti3VSb2(PO4)6", "space_group": "R3", "property": "Bader charges", "method": {"name": "r²SCAN+U (U = 1.4 eV on Ti and 1 eV on V), with Bader's analysis of the density", "program": "our DFT code", "known_error": "In our tests on over 100 crystals, our DFT code's and VASP's mean charges of an element differed by 0.01 e in the median, and by about 0.3 e at most, in perchlorates, where our DFT code's match a calculation with all the electrons."}, "notes": ["Sites are numbered by element in the order of the structure's list, and are given only where an element's atoms differ by 0.05 e or more.", "A Bader charge is not an oxidation state: in a salt it's usually smaller, and in an alloy it also counts how the atoms share the space.", "Our own script averages the atoms' charges, and gives any maximum of the density on a bond between two like atoms of a non-metal or metalloid to those atoms.", "The values leave out spin–orbit coupling.", "The remaining notes are on the crystal's structure and ground state.", "In our tests on oxides, the gap in r²SCAN with a U missed measured ones by 0.5 eV on average, and was about as often too wide as too narrow.", "r²SCAN+U can choose the wrong magnetic order, or give one to a crystal that really has none."], "caution": "The crystal's structure or ground state is in some doubt; see the notes after the results.", "structure": {"cell": {"a": 8.669, "c": 22.238}, "sites": [["Ti", "3a", 0, 0, 0], ["Ti", "3a", 0, 0, 0.2015], ["Ti", "3a", 0, 0, 0.5045], ["V", "3a", 0, 0, 0.7039], ["Sb", "3a", 0, 0, 0.3686], ["Sb", "3a", 0, 0, 0.8612], ["P", "9b", 0.0015, 0.7122, 0.0976], ["P", "9b", 0.0373, 0.3683, 0.2639], ["O", "9b", 0.019, 0.2097, 0.5404], ["O", "9b", 0.0208, 0.8088, 0.0387], ["O", "9b", 0.019, 0.8241, 0.1526], ["O", "9b", 0.0305, 0.8321, 0.7684], ["O", "9b", 0.1366, 0.442, 0.3215], ["O", "9b", 0.1589, 0.4864, 0.9219], ["O", "9b", 0.1703, 0.6839, 0.0987], ["O", "9b", 0.1756, 0.4837, 0.5983]], "relaxed_in": "r²SCAN+U (U = 1.4 eV on Ti and 1 eV on V)", "starting_structure": "a calculated one from the Alexandria database"}, "values": {"mean_charges_e": {"Ti": 2.26, "V": 1.69, "Sb": 2.09, "P": 3.89, "O": -1.5}, "charges_of_unlike_sites_e": {"Ti1": 2.16, "Ti2": 2.5, "Ti3": 2.13, "O1": -1.5, "O2": -1.51, "O3": -1.49, "O4": -1.53, "O5": -1.55, "O6": -1.48, "O7": -1.47, "O8": -1.48}, "mean_basin_volumes_Å3": {"Ti": 7.8, "V": 10.4, "Sb": 20.2, "P": 2.9, "O": 15.9}}, "ground_state": {"method": "r²SCAN+U", "program": "our DFT code", "energy_above_hull_meV_per_atom": 83, "magnetic_order": "ferrimagnetic", "kind_of_order_is_decided_in_this_method": false}, "notes_on_the_results": {"notes": ["The remaining notes are on the crystal's structure and ground state.", "The magnetic order is undecided, since the lowest states are too close to rank with confidence."]}, "run_times": {"this_property": ["Our DFT code, r²SCAN+U single point with Bader charges (36 atoms, 90 k-points, spin-polarised): 3.4 min on 16 vCPUs (Intel Xeon)."]}}